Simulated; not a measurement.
{"formula": "SrPtSb", "space_group": "P-6m2", "property": "core-level shift in X-ray photoemission", "of": {"line": "Pt 4f", "reference": "platinum, in space group 225"}, "method": {"name": "r²SCAN without spin–orbit coupling, with a core electron lifted to the Fermi level on one atom in a supercell of 81 atoms, and the valence electrons relaxed (ΔSCF). Our own script subtracts the reference crystal's result", "program": "VASP 6.6.1", "known_error": "In our tests on 43 lines of metals it missed the measured shifts by 0.3 eV on average, and Pd's and Pt's in intermetallics were about 0.6 too high."}, "notes": ["A positive shift is a higher binding energy than the reference's. The initial-state part is from the level's depth in the ground state, and the screening part is positive where the hole is screened less well than in the reference. Satellites, vibrations and surfaces are left out.", "The level's depth is from the crystal's own cell, and the screening part from two runs of the supercell with the same settings, with the hole and without. There the hole's atom is a species of its own, and the others may have softer PAW files.", "The reference was calculated at its measured structure.", "The remaining notes are on the crystal's structure and ground state.", "A real form can lie above another if it is made at high pressure or temperature. DFT can also misrank two forms, as r²SCAN puts rutile above anatase, and hcp Co above bcc."], "values": {"binding_energy_from_the_fermi_level_eV": 71.21, "binding_energy_shift_eV": 0.14, "initial_state_part_eV": -0.62, "screening_part_eV": 0.76, "counted_from": "the Fermi level", "reference_counted_from": "the Fermi level"}, "structure": {"cell": {"a": 4.514, "c": 4.512}, "sites": [["Sr", "1a", 0, 0, 0], ["Pt", "1d", "1/3", "2/3", 0.5], ["Sb", "1f", "2/3", "1/3", 0.5]], "relaxed_in": "r²SCAN+rVV10", "starting_structure": "a calculated one from the Materials Project"}, "ground_state": {"method": "r²SCAN+rVV10", "program": "our DFT code", "energy_above_hull_meV_per_atom": 6, "magnetic_order": "none"}, "notes_on_the_results": {"notes": ["The remaining notes are on the crystal's structure and ground state.", "The crystal lies 6 meV per atom above another structure of this formula, one from Alexandria in space group I4_1md."]}, "run_times": {"this_property": ["VASP, r²SCAN ground state with its core levels, 2 runs: 17 s (1 atom, 24×24×24 k-mesh) and 53 s (3 atoms, 15×15×15 k-mesh) on 16 vCPUs.", "VASP, r²SCAN ΔSCF core-level binding energy from a ground state and a core-hole run, 2 runs: 4.8 min (27 atoms, 4×4×4 k-mesh) and 37 min (81 atoms, 3×3×3 k-mesh) on 16 vCPUs (AMD EPYC).", "Together these used 11 vCPU-hours.", "Its runs, timed or not, include those on its reference."]}}